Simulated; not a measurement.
{"formula": "C8H5NO2", "space_group": "P-1", "property": "orbital make-up of the electronic states", "method": {"name": "r²SCAN+rVV10, with Löwdin's projections of the states", "program": "our DFT code", "known_error": "In our tests on 61 crystals, our DFT code and VASP agreed within 0.05 eV on a centre and 1 point on a share nine times in ten, but another choice of orbitals often changes a share by 10 to 60% of itself, and typically moves a centre by 0.1 eV, or by 0.3 for an early metal's d and 0.7 for a metal's p."}, "notes": ["Our DFT code projects the states on free atoms' orbitals, made orthogonal by Löwdin's method, and our own script averages over energy, so counts and shares are approximate.", "A shell's centre is the mean energy of the middle 80% of its filled states, over all its element's atoms, and its marks are the means around their 10% and 90% points. Its count includes its share of the bonds, so a formally empty shell has one too.", "What a shell has below the lowest energy that is counted, as in the 2s bands of N, O and F, is left out, so its count can be short.", "Energies are from the valence-band top, and states are counted down to −12 eV. A shell may have gaps between its marks, so its centre is a mean and needn't be a level. Weight in a distant band can pull a mark far out, and the centre too.", "The shares of the highest filled and the lowest empty state are means over any states that are degenerate with them. Those within 0.3 eV can differ, since a flatter band nearby can outweigh that state.", "The rest of the states lies in shells that aren't named, such as most elements' outer s, or in no orbital, as between the atoms.", "The remaining notes are on the crystal's structure and ground state.", "In a crystal of molecules, the gap in r²SCAN+rVV10 was typically 35 to 45% narrower than by G₀W₀ in our tests."], "structure": {"cell": {"a": 3.657, "b": 7.132, "c": 12.333, "alpha": 95.21, "beta": 92.82, "gamma": 100.25}, "sites": [["C", "2i", 0.0114, 0.4616, 0.2121], ["C", "2i", 0.0613, 0.8937, 0.2899], ["C", "2i", 0.0767, 0.2635, 0.6553], ["C", "2i", 0.102, 0.4565, 0.6895], ["C", "2i", 0.1804, 0.5473, 0.1281], ["C", "2i", 0.2135, 0.9009, 0.1895], ["C", "2i", 0.2663, 0.5921, 0.6196], ["C", "2i", 0.2826, 0.7442, 0.1115], ["H", "2i", 0.0371, 0.6935, 0.7979], ["H", "2i", 0.0525, 0.0331, 0.3321], ["H", "2i", 0.182, 0.2306, 0.5765], ["H", "2i", 0.2539, 0.451, 0.0628], ["H", "2i", 0.4169, 0.061, 0.0842], ["O", "2i", 0.3213, 0.0729, 0.1577], ["O", "2i", 0.4405, 0.7934, 0.028], ["N", "2i", 0.4011, 0.7083, 0.5667]], "relaxed_in": "r²SCAN+rVV10", "starting_structure": "a measured one from the Crystallography Open Database"}, "values": {"filled_shells": {"C 2p": {"electrons_per_atom": 2.6, "centre_eV": -5.13, "lower_mark_eV": -9.7, "upper_mark_eV": -1.4}, "H 1s": {"electrons_per_atom": 0.6, "centre_eV": -5.74, "lower_mark_eV": -9.8, "upper_mark_eV": -3.3}, "O 2p": {"electrons_per_atom": 4.6, "centre_eV": -4.03, "lower_mark_eV": -8.4, "upper_mark_eV": -0.6}, "N 2p": {"electrons_per_atom": 3.5, "centre_eV": -3.1, "lower_mark_eV": -4.4, "upper_mark_eV": -1.9}}, "shares_within_0.3_eV_of_the_valence_band_top_percent": {"C 2p": 58, "O 2p": 31, "N 2p": 9, "the rest": 1}, "shares_within_0.3_eV_of_the_conduction_band_bottom_percent": {"C 2p": 78, "O 2p": 11, "N 2p": 8, "the rest": 3}, "shares_of_the_highest_filled_state_percent": {"C 2p": 58, "O 2p": 32, "N 2p": 9, "the rest": 1}, "shares_of_the_lowest_empty_state_percent": {"C 2p": 77, "O 2p": 10, "N 2p": 9, "the rest": 4}}, "ground_state": {"method": "r²SCAN+rVV10", "program": "our DFT code", "energy_above_hull_meV_per_atom": 336, "magnetic_order": "none"}, "notes_on_the_results": {"notes": ["The remaining notes are on the crystal's structure and ground state.", "Its volume ends 7% smaller than in the measured structure from which it began. The calculation leaves out thermal and zero-point expansion.", "Another structure of this formula, one from the Materials Project in space group P2_1/c, made of separate C₈H₅O₂N molecules whose atoms are bonded differently, lies 133 meV per atom below the crystal."]}, "run_times": {"this_property": ["Our DFT code, r²SCAN+rVV10 single point with density of states (32 atoms, 84 k-points, 640-point k-mesh for the density of states): 71 s on 16 vCPUs (AMD EPYC)."]}}